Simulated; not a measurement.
{"formula": "BaLa2WO7", "space_group": "P2_1/c", "property": "relaxed structure and formation energy", "method": {"name": "r²SCAN", "program": "dft", "known_error": "On oxides and halides in our tests, it missed measured formation enthalpies by 0.07 eV per atom and volumes by 1% on average. Its competing phases and elements may have used one too. Put on one zero, their energies agreed within 0.13 meV per atom in nine of ten, but about one magnetic run in fifty ended in another state."}, "notes": ["A learned potential took the relaxation's first steps, and DFT finished it. No distortion of lower symmetry was looked for, except any that an order of spins or orbitals brings, so the crystal may be unstable against one.", "The values with spin–orbit coupling rest on a further run, with no atom moved. All the others leave it out.", "The hull is built from a list of measured and predicted phases of these elements, in the same method. Most of those were relaxed by a learned potential and then loosely by DFT, which in a few left the potential's cell as it was.", "In our tests the cohesive energies of 22 transition metals missed by 0.4 eV per atom on average, and a compound carries its elements' errors in proportion.", "A label such as La1 counts that element's sites, in the structure's order.", "The formation energy is relative to bcc Ba, double hcp La, bcc W and O₂ molecules.", "In a wide-gap oxide of Ti, V, Nb, Ta, Mo or W, the gap in r²SCAN is typically 0 to 15% below the measured edge of absorption, by our tests."], "values": {"formation_energy_eV_per_atom": -3.28, "energy_above_hull_meV_per_atom": 0, "cohesive_energy_eV_per_atom": 6.71, "band_gap_eV": 3.43, "gap_is_direct": false, "least_direct_gap_eV": 3.45, "density_g_per_cm3": 7.3, "volume_Å3_per_atom": 14.7, "magnetic_order": "none", "formation_energy_with_spin_orbit_eV_per_atom": -3.276, "band_gap_with_spin_orbit_eV": 3.39, "least_direct_gap_with_spin_orbit_eV": 3.4, "dimensions_of_bonding": 3, "is_polar": false, "nearest_neighbours_Å": {"W–O": 1.89, "La–O": 2.35, "Ba–O": 2.65}, "neighbours": {"Ba": "10 O at 2.65 to 3.29 Å [1 more O at 3.42 Å]", "La1 and La2": "8 O at 2.35 to 2.84 Å [1 more O at 3.30 to 3.35 Å]", "W": "6 O at 1.89 to 1.98 Å [WO₆ octahedron, angles 83 to 96°]", "O1": "1 W at 1.89 Å, 3 Ba (1 at 2.65, 1 at 2.88 and 1 at 2.99 Å) and 1 La at 2.67 Å", "O2": "1 W at 1.95 Å, 2 La at 2.56 and 2.58 Å and 2 Ba at 2.79 and 2.96 Å", "O3": "1 W at 1.90 Å, 2 La at 2.60 and 2.68 Å and 2 Ba at 2.77 and 3.20 Å", "O4": "1 W at 1.98 Å, 2 La at 2.40 and 2.73 Å and 2 Ba at 2.68 and 3.29 Å", "O5": "1 W at 1.92 Å, 2 La at 2.52 and 2.72 Å and 1 Ba at 2.78 Å", "O6": "1 W at 1.96 Å and 3 La (1 at 2.44, 1 at 2.61 and 1 at 2.84 Å)", "O7": "4 La at 2.35 to 2.41 Å"}, "shortest_distances_of_other_pairs_Å": {"La–W": 3.36, "Ba–W": 3.52, "Ba–Ba": 3.57, "La–La": 3.6, "Ba–La": 3.8}, "lowest_mixture_of_other_formulas": [{"formula": "La6WO12", "space_group": "R-3", "share_of_atoms": 0.432, "formation_energy_eV_per_atom": -3.503, "structure_is_from": "the Materials Project"}, {"formula": "Ba2WO5", "space_group": "Pnma", "share_of_atoms": 0.364, "formation_energy_eV_per_atom": -2.951, "structure_is_from": "the Materials Project"}, {"formula": "La2WO6", "space_group": "P2_12_12_1", "share_of_atoms": 0.204, "formation_energy_eV_per_atom": -3.274, "structure_is_from": "the Materials Project"}], "energy_above_that_mixture_meV_per_atom": -25}, "structure": {"cell": {"a": 8.906, "b": 5.84, "c": 12.881, "beta": 105.07}, "sites": [["Ba", "4e", 0.0176, 0.0174, 0.3654], ["La", "4e", 0.3042, 0.5127, 0.4162], ["La", "4e", 0.4333, 0.0176, 0.6319], ["W", "4e", 0.2182, 0.0264, 0.1616], ["O", "4e", 0.0045, 0.0263, 0.1572], ["O", "4e", 0.1931, 0.2383, 0.0418], ["O", "4e", 0.2051, 0.7305, 0.5692], ["O", "4e", 0.2423, 0.189, 0.7479], ["O", "4e", 0.2648, 0.6457, 0.7927], ["O", "4e", 0.4425, 0.0471, 0.1784], ["O", "4e", 0.4949, 0.2381, 0.4901]], "relaxed_in": "r²SCAN", "before_relaxation": {"source": "a calculated one from the Materials Project", "space_group": "Pc", "cell": {"a": 9.035, "b": 5.9, "c": 12.994, "beta": 105.28}, "sites": [["Ba", "2a", 0, 0.2313, 0], ["Ba", "2a", 0.0351, 0.2649, 0.7299], ["La", "2a", 0.3234, 0.2384, 0.2808], ["La", "2a", 0.4519, 0.2679, 0.9964], ["La", "2a", 0.5854, 0.2302, 0.7362], ["La", "2a", 0.713, 0.2642, 0.4487], ["W", "2a", 0.2355, 0.2768, 0.5263], ["W", "2a", 0.7969, 0.2259, 0.2028], ["O", "2a", 0.0117, 0.2326, 0.2074], ["O", "2a", 0.0184, 0.2789, 0.5196], ["O", "2a", 0.2143, 0.4904, 0.4057], ["O", "2a", 0.2235, 0.0186, 0.4311], ["O", "2a", 0.2579, 0.4435, 0.1157], ["O", "2a", 0.2769, 0.0911, 0.6556], ["O", "2a", 0.4605, 0.2987, 0.5478], ["O", "2a", 0.5131, 0.487, 0.8561], ["O", "2a", 0.5233, 0.0114, 0.8756], ["O", "2a", 0.5725, 0.2056, 0.1876], ["O", "2a", 0.7479, 0.4, 0.0699], ["O", "2a", 0.7719, 0.0575, 0.615], ["O", "2a", 0.8103, 0.4877, 0.2964], ["O", "2a", 0.8246, 0.012, 0.3237]]}}, "notes_on_the_results": {"notes": ["The crystal's relaxation began in space group Pc with 44 atoms in the primitive cell, and ended within 0.03 Å of the higher symmetry of space group P2_1/c.", "Through its 10 O, Ba shares faces with 3 Ba, 3 La and 2 W, edges with 2 La and 1 W, and corners with 2 Ba, 4 La and 2 W. Through its 8 O, La1 shares faces with 2 Ba and 1 La, edges with 1 Ba, 4 La and 1 W, and corners with 2 Ba, 1 La and 4 W. Through its 8 O, La2 shares faces with 1 Ba, 1 La and 1 W, edges with 1 Ba, 4 La and 1 W, and corners with 2 Ba, 3 La and 1 W. Through its 6 O, W shares faces with 2 Ba and 1 La, edges with 1 Ba and 2 La, and corners with 2 Ba and 5 La.", "No other structure of this formula was found to lie lower.", "The relaxed crystal is itself among the listed phases, one from the Materials Project, and the Materials Project or the COD lists a sample in that entry's space group, which needn't be the relaxed crystal's.", "No moments survive from a start with parallel spins.", "The band gap is indirect, from a point near k = (0.25, 0, 0.25) to the zone-boundary point k = (0.5, 0, 0). At their nearest, the two edges' k-points lie 0.19 Å⁻¹ apart. The least direct gap lies at a point near k = (0.4, 0, 0.16). Here k is in the reciprocal axes of the conventional cell."]}, "run_times": {"relaxation_and_ground_state": ["The learned potential PET-MAD, first guess at the structure, which DFT may not use (44 atoms): 15 s on 4 vCPUs (Intel Xeon).", "r²SCAN single point, 2 runs (44 atoms): 26 s (18 k-points, spin-polarised) and 27 s (72 k-points) on 16 vCPUs (AMD EPYC).", "r²SCAN single point (44 atoms, 12 k-points): 21 s on 4 vCPUs (Intel Xeon).", "r²SCAN relaxation (44 atoms, 18 k-points, 7 steps): 35 s on 16 vCPUs (AMD EPYC).", "r²SCAN single point with band energies, 3 runs (44 atoms, 18 k-points): from 19 s (bands at 14 k-points) to 66 s (bands at 89 k-points) on 16 vCPUs (AMD EPYC), summing to 2.1 min.", "r²SCAN+SOC single point with band energies (44 atoms, 12 k-points, bands at 14 k-points): 74 s on 16 vCPUs (AMD EPYC).", "Together these used 79 vCPU-minutes."]}}